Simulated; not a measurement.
{"formula": "TiTa3C4", "space_group": "Pm-3m", "property": "phonon spectrum", "method": {"name": "harmonic phonons by finite displacements in r²SCAN", "program": "The DFT code for the forces and phonopy 4.13 for the interpolation, with our own scripts for the force constants and sums", "known_error": "In our tests on crystals that r²SCAN makes metals without moments, the entropy at 298 K was typically 2% from the measured one and at worst 13% too low (13 crystals), the highest optical frequency at Γ, without any longitudinal shift, typically 4% and at worst 14% (14), and the zone's boundary wasn't tested."}, "notes": ["The force constants are from frozen waves at 5 distinct wavevectors, on a superlattice that is at least 12 Å across.", "The electrons are smeared by 0.15 eV, which weakens any anomaly that comes from the Fermi surface.", "The sums over the modes are given whether or not the crystal survives to each temperature, and leave out anharmonicity, thermal expansion and the electrons' part.", "The k-points can move a metal's low modes far: in our tests a denser mesh raised one by half in one metal, and made a large imaginary one real in another.", "An instability that the Fermi surface causes between the calculated wavevectors could be missed, as could a weak one to a uniform strain.", "The Debye temperature is that of a Debye spectrum with the same mean frequency, and can lie far from the usual one, which rests on the sound waves.", "The dispersion's lines are in the reciprocal axes of the conventional cell, and run from Γ up to the wave that doubles the primitive cell. A point with * is interpolated, which is least sure for the lowest branches, and can make a real mode imaginary.", "The values leave out spin–orbit coupling."], "structure": {"cell": {"a": 4.433}, "sites": [["Ti", "1a", 0, 0, 0], ["Ta", "3c", 0, 0.5, 0.5], ["C", "1b", 0.5, 0.5, 0.5], ["C", "3d", 0.5, 0, 0]], "relaxed_in": "r²SCAN", "starting_structure": "a calculated one from the Alexandria database"}, "values": {"has_imaginary_modes": false, "highest_frequency_cm-1": 720, "optical_frequencies_at_gamma_cm-1": [157, 157, 157, 178, 178, 178, 269, 269, 269, 531, 531, 531, 579, 579, 579, 595, 595, 595, 630, 630, 630], "frequencies_at_zone_boundary_cm-1": {"R": [90, 90, 100, 100, 100, 118, 118, 118, 142, 262, 262, 262, 530, 530, 627, 637, 637, 637, 644, 644, 644, 720, 720, 720], "M": [92, 100, 116, 116, 141, 142, 146, 146, 160, 248, 248, 274, 524, 530, 572, 581, 581, 585, 631, 637, 637, 672, 672, 687], "X": [113, 118, 118, 126, 128, 135, 135, 175, 175, 207, 269, 269, 525, 525, 548, 572, 572, 587, 587, 614, 614, 647, 647, 652]}, "dispersion_cm-1": {"(ζ, 0, 0)": {"ζ = 0": [0, 0, 0, 157, 157, 157, 178, 178, 178, 269, 269, 269, 531, 531, 531, 579, 579, 579, 595, 595, 595, 630, 630, 630], "ζ = 1/8*": [32, 32, 72, 154, 158, 158, 175, 180, 180, 266, 271, 271, 531, 531, 533, 581, 581, 588, 595, 595, 605, 630, 630, 636], "ζ = 1/4*": [63, 63, 114, 143, 159, 159, 162, 181, 181, 250, 274, 274, 531, 531, 538, 581, 581, 593, 593, 610, 626, 626, 627, 648], "ζ = 3/8*": [94, 94, 124, 125, 141, 151, 151, 177, 177, 223, 271, 271, 527, 527, 545, 576, 576, 589, 589, 618, 618, 632, 646, 653], "ζ = 1/2": [113, 118, 118, 126, 128, 135, 135, 175, 175, 207, 269, 269, 525, 525, 548, 572, 572, 587, 587, 614, 614, 647, 647, 652]}, "(ζ, ζ, 0)": {"ζ = 0": [0, 0, 0, 157, 157, 157, 178, 178, 178, 269, 269, 269, 531, 531, 531, 579, 579, 579, 595, 595, 595, 630, 630, 630], "ζ = 1/8*": [46, 60, 92, 154, 158, 160, 171, 181, 182, 266, 271, 274, 529, 532, 538, 583, 586, 594, 595, 604, 607, 630, 636, 637], "ζ = 1/4*": [90, 94, 139, 140, 152, 156, 161, 179, 182, 259, 268, 279, 528, 532, 553, 587, 593, 604, 621, 623, 625, 631, 652, 655], "ζ = 3/8*": [98, 114, 126, 128, 128, 151, 153, 158, 172, 252, 256, 277, 527, 529, 567, 582, 585, 600, 621, 635, 636, 661, 666, 678], "ζ = 1/2": [92, 100, 116, 116, 141, 142, 146, 146, 160, 248, 248, 274, 524, 530, 572, 581, 581, 585, 631, 637, 637, 672, 672, 687]}, "(ζ, ζ, ζ)": {"ζ = 0": [0, 0, 0, 157, 157, 157, 178, 178, 178, 269, 269, 269, 531, 531, 531, 579, 579, 579, 595, 595, 595, 630, 630, 630], "ζ = 1/8*": [68, 68, 108, 154, 159, 159, 173, 173, 188, 267, 274, 274, 530, 530, 543, 589, 589, 601, 603, 607, 607, 636, 638, 638], "ζ = 1/4": [108, 108, 140, 148, 148, 158, 160, 160, 191, 266, 279, 279, 528, 528, 574, 610, 610, 619, 628, 628, 639, 658, 666, 666], "ζ = 3/8*": [107, 107, 115, 115, 115, 136, 136, 140, 165, 265, 271, 271, 529, 529, 610, 630, 630, 632, 639, 639, 644, 703, 703, 703], "ζ = 1/2": [90, 90, 100, 100, 100, 118, 118, 118, 142, 262, 262, 262, 530, 530, 627, 637, 637, 637, 644, 644, 644, 720, 720, 720]}}, "density_of_states": {"bin_width_cm-1": 40, "percent_of_modes": [0, 1, 10, 19, 7, 1, 11, 1, 0, 0, 0, 0, 0, 10, 10, 18, 9, 3]}, "mean_frequency_cm-1": 389, "mean_frequency_by_element_cm-1": {"Ti": 262, "Ta": 145, "C": 603}, "debye_temperature_of_the_mean_frequency_K": 746, "widest_gap_cm-1": 241, "branch_groups": [{"branches": 9, "range_cm-1": [0, 193], "kinetic_energy_percent": {"Ta": 97}}, {"branches": 3, "range_cm-1": [207, 281], "kinetic_energy_percent": {"Ti": 90}}, {"branches": 12, "range_cm-1": [522, 720], "kinetic_energy_percent": {"C": 99}}], "zero_point_energy_meV_per_atom": 72.3, "vibrational_free_energy_meV_per_atom": {"50 K": 72, "100 K": 71, "200 K": 61, "298 K": 45, "600 K": -38, "1000 K": -204}, "vibrational_entropy_J_per_K_mol_atoms": {"50 K": 1.1, "100 K": 5.0, "200 K": 12.5, "298 K": 18.9, "600 K": 33.4, "1000 K": 45.5}, "isochoric_heat_capacity_J_per_K_mol_atoms": {"50 K": 3.2, "100 K": 8.0, "200 K": 14.1, "298 K": 18.1, "600 K": 22.8, "1000 K": 24.1}, "isochoric_specific_heat_at_298_K_J_per_g_K": 0.227, "mean_on_site_force_constant_N_per_m": {"Ti": 204, "Ta": 252, "C": 261}, "rms_displacement_along_one_axis_at_298_K_Å": {"Ti": 0.055, "Ta": 0.05, "C": 0.056}, "rms_displacement_along_one_axis_at_0_K_Å": {"Ti": 0.038, "Ta": 0.026, "C": 0.049}}, "ground_state": {"method": "r²SCAN", "program": "dft", "energy_above_hull_meV_per_atom": 1, "magnetic_order": "none"}, "notes_on_the_results": {"notes": ["The zone's boundary is listed only where a wave doubles the cell. The softest mode there has 100% of its kinetic energy on Ta. Ta moves furthest."]}, "run_times": {"this_property": ["r²SCAN single point (8 atoms, 1,024 k-points): 9 s on 4 vCPUs (AMD EPYC).", "r²SCAN single point, 13 runs: from 16 s (8 atoms, 1,024 k-points) to 86 s (32 atoms, 256 k-points) on 16 vCPUs (AMD EPYC), summing to 8.2 min.", "phonopy, phonon spectrum and thermal properties from given force constants (8 atoms): 1 s on 4 vCPUs (Intel Xeon).", "phonopy, phonon density of states from given force constants (8 atoms): 1 s on 4 vCPUs (Intel Xeon).", "phonopy, phonon dispersion from given force constants (8 atoms): 1 s on 4 vCPUs (Intel Xeon).", "Together these used 2.2 vCPU-hours."]}}